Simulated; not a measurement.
{"formula": "Cs2TcF6", "space_group": "P-3m1", "property": "a calculation that gave no result", "of": {"calculation": "magnetocrystalline anisotropy", "settings": {"functional": "r2SCAN", "self-consistent": false}}, "method": {"name": "magnetocrystalline anisotropy, for the crystal as relaxed in r²SCAN", "program": "dft"}, "notes": ["The remaining notes are on the crystal's structure and ground state.", "r²SCAN can choose the wrong magnetic order, or give one to a crystal that really has none."], "caution": "The crystal's structure or ground state is in some doubt; see the notes after the results.", "structure": {"cell": {"a": 6.264, "c": 4.984}, "sites": [["Cs", "2d", "1/3", "2/3", 0.2972], ["Tc", "1a", 0, 0, 0], ["F", "6i", 0.1496, 0.8504, 0.7842]], "relaxed_in": "r²SCAN", "starting_structure": "a measured one from the Crystallography Open Database"}, "ground_state": {"method": "r²SCAN", "program": "dft", "energy_above_hull_meV_per_atom": 0, "magnetic_order": "antiferromagnetic"}, "notes_on_the_results": {"notes": ["The anisotropy is not settled, since second variation couldn't be solved, and self-consistent runs alone aren't made for an order of so low a symmetry. The finest k-mesh has 36 points, with a smearing of 0.05 eV.", "The remaining notes are on the crystal's structure and ground state.", "An estimate puts this formula's other structure higher. It rests on a stored DFT result in the DFT code's r²SCAN.", "Without a U, the gap in r²SCAN of a compound with moments on an open d shell can be several times too narrow."]}, "run_times": {"this_calculation": ["r²SCAN single point with force-theorem magnetic anisotropy, stopped by an error (18 atoms, 36 k-points, spin-polarised): 26 s on 16 vCPUs (AMD EPYC).", "r²SCAN single point (18 atoms, 36 k-points, spin-polarised): 22 s on 4 vCPUs (AMD EPYC).", "pymatgen, Ewald sums of magnetic dipoles: 1 s on 4 vCPUs (AMD EPYC).", "Together these used 8.5 vCPU-minutes."]}}